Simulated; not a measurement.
{"formula": "CsK2", "space_group": "P6_3/mmc", "property": "surface energy and work function", "of": {"face": "(1 0 -1 0)", "termination": "Cs2K, with 2 K at 1.32 Å beneath it as cut"}, "method": {"name": "r²SCAN on a slab", "program": "dft", "known_error": "In our r²SCAN tests, work functions were 0.2 eV too low on average and up to 0.7 (37 faces of 16 crystals), and five elements' mean surface energies within 21% of measurement; compounds' are untested."}, "notes": ["The surface stress is rough: in our test on one face of a metal, it went from 0.8 to 1.9 N/m with the mesh and the thickness.", "The cut breaks 2.9 Cs–Cs (5.64 Å) and 2.9 K–K (4.55 Å) bonds per nm², for the two new faces together.", "The slab is bare and stoichiometric. A learned potential (PET-OMat) chose its cut and starting positions, from which r²SCAN relaxed it. A reconstruction may have been missed, and no other thickness was tried."], "caution": "Some of these results are doubtful; see the notes after them.", "structure": {"cell": {"a": 9.207, "c": 15.131}, "sites": [["Cs", "4f", "1/3", "2/3", 0.0623], ["K", "2a", 0, 0, 0], ["K", "6h", 0.8312, 0.6624, 0.25]], "relaxed_in": "r²SCAN", "starting_structure": "a measured one from the Crystallography Open Database", "slab": {"atoms": 24, "thickness_A": 15.9, "surface_cell": {"a": 9.21, "b": 15.13, "gamma": 90.0}}}, "values": {"surface_energy_J_per_m2": 0.096, "work_function_eV": 2.09, "tensile_surface_stress_averaged_over_directions_N_per_m": 0.0, "outer_atoms_move_out_from_slab_middle_A": {"Cs": -0.17, "K": 0.06}}, "ground_state": {"method": "r²SCAN", "program": "dft", "energy_above_hull_meV_per_atom": 1, "magnetic_order": "none"}, "notes_on_the_results": {"notes": ["The surface energy is so low that long-range dispersion forces, which r²SCAN lacks, may add much to it.", "The atoms of so soft a crystal can stay where the learned potential left them, with forces under the limit, so the outer atoms' moves are unsure.", "Another cut of this face gives 0.11 J/m².", "The remaining notes are on the crystal's structure and ground state.", "Its volume ends 6% larger than in the measured structure from which it began, which is beyond the usual error."]}, "run_times": {"this_property": ["The learned potential PET-OMat, first guess at the structure, which DFT may not use (12 atoms): 8 s on 4 vCPUs (AMD EPYC).", "The learned potential PET-OMat, screening and relaxations of candidate slabs, 3 runs (at most 112 atoms): from 25 s (1 face) to 2.8 min (12 faces) on 16 vCPUs (AMD EPYC), summing to 3.9 min.", "r²SCAN relaxation in a fixed cell, 8 runs (cell with vacuum, 4 steps): from 24 s (12 atoms, 16 k-points) to 4.8 min (48 atoms, 6 k-points) on 16 vCPUs (Intel Xeon), summing to 15 min.", "r²SCAN single point, 11 runs: from 11 s (12 atoms, 180 k-points) to 3.8 min (48 atoms, 12 k-points, cell with vacuum) on 16 vCPUs, summing to 18 min.", "r²SCAN single point, 2 runs (12 atoms, 36 k-points, cell with vacuum): 72 s to 1.7 min each on 4 vCPUs (Intel Xeon).", "Together these used 10 vCPU-hours.", "These runs were for 8 cuts of its faces together."]}}